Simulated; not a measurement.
{"material": "amorphous Ti₀.₉Lu₀.₁O₁.₉₅ on monolayer MoSe₂", "family": "amorphous insulators on monolayer channels", "design": {"channel": "MoSe2", "host": "Ti", "guest": "Lu", "share": 0.1, "nitrogen": 0}, "what": "one periodic stack of amorphous Ti₀.₉Lu₀.₁O₁.₉₅ and monolayer MoSe₂, with two interfaces", "formula": "Lu4Mo12Ti37H8O84Se24", "method": "A stack is periodic, with one perfect trigonal prismatic sheet of 12 formula units between the two faces of a film of the insulator. The film was melted and quenched alone by the learned potential PET-MAD, with every mass set to 25 u, and four hydrogens on each face, which extra anions balance (two H₂O in an oxide). Restraints kept it within 21 Å, the anions apart, and each hydrogen on an anion near its face. That potential, with D3's dispersion, laid the sheet on the film and set the stack's height. Then r²SCAN+rVV10 relaxed its atoms for up to about eight steps at Γ, and r²SCAN at one other k-point lined up the sheet and the film's middle by the potentials at their atoms. The insulator's edges are medians over 6 cells of the glass alone, which PET-MAD quenched and r²SCAN relaxed. They are from PBE0 with 1/ε∞ of exact exchange, in one snapshot of PET-MAD's zero-point and 300 K vibrations. The sheet is cut from the 2H crystal, as r²SCAN+rVV10 relaxes that. Its edges are the free sheet's in HSE06, each moved as spin–orbit coupling moves r²SCAN's. The code is our DFT code, but for the crystal, the spin–orbit shifts and the glass's ε∞, which are VASP's.", "check_against_measurements": {"summary": "This method failed its check, against 20 barriers for holes by photoemission on MoS₂ and WS₂ of one or more layers. A change of insulator was 1.31 eV off (root mean square), where 0.5 was allowed and predicting no change gives 1.28. The values were 1.0 eV off, and the worst, one each of TiO₂ and ZnO, 2.5 eV. Three changes of channel on silica were 0.95 eV off, against 0.57. Six conduction edges by internal photoemission were from 0.4 eV too low to 1.4 eV too high. These figures are from before hydrogen was tethered to the anions in the melt. The channel's gap, which the barrier for electrons subtracts, is unchecked, as are the density, the permittivity and the bonds.", "properties": {}}, "caveats": ["The barriers rest on the dipoles of the film's faces, which the potential and the assumed amount of hydrogen set, and the standard errors leave that out. The potential feels no long-range field, and nothing keeps a film unpolarised. So a stack's barriers are for the film's middle, between faces whose own can differ by 2 eV. An insulator that is grown on a sheet may meet it quite differently, and its screening of the sheet's gap isn't included.", "A stack has a gap if r²SCAN gives it over 0.3 eV at its one k-point. The others are averaged in, and the mean is unsound if they are the majority.", "By our own rule, a cell is partly crystallised if its cations' strongest Bragg peak is over half a perfect crystal's. Glassy ones have 0.15 to 0.4 of it, and some lie between.", "The hybrid's gaps of these glasses can miss those of real films by about 2 eV either way. Silica's is 9.9 eV against a measured 8.9 (Afanas'ev and Stesmans, 2000).", "The quick quench leaves defects in some films, such as molecules of water, or silicon with under four anions."], "this_stack": {"electron_barrier_ev": 0.102, "hole_barrier_ev": 2.83, "r2scan_gap_at_one_k_point_ev": 1.348}, "mean_of_all_stacks": {"electron_barrier_ev": 0.2, "hole_barrier_ev": 2.732, "percent_with_a_gap": 100.0}, "partly_crystallised": false, "strongest_bragg_peak_of_the_cations": 0.232, "closest_pair_across_without_hydrogen": {"atoms": "Se–O", "angstrom": 2.94}, "hydrogens_on_no_anion": 0, "oxygens_with_two_or_more_hydrogens": 1, "quench_ps": 14.7, "structure_from_learned_potential": {"lattice_angstrom": [[11.46, 0.0, 0.0], [-5.73, 9.924, 0.0], [0.0, 0.0, 23.006]], "sites_fractional": [["Mo", 0.1731, 0.6824, 0.0702], ["Se", 0.8395, 0.3469, 0.998], ["Se", 0.8405, 0.3505, 0.1417], ["Mo", 0.3405, 0.0145, 0.0705], ["Se", 0.0066, 0.6826, 0.9982], ["Se", 0.0051, 0.6801, 0.1423], ["Mo", 0.1731, 0.1811, 0.071], ["Se", 0.8402, 0.8488, 0.9989], ["Se", 0.8385, 0.8455, 0.1429], ["Mo", 0.3413, 0.5148, 0.07], ["Se", 0.0049, 0.1789, 0.9999], ["Se", 0.0073, 0.1835, 0.1427], ["Mo", 0.5068, 0.8475, 0.071], ["Se", 0.1735, 0.5155, 0.9994], ["Se", 0.1749, 0.5161, 0.1407], ["Mo", 0.5056, 0.3474, 0.0697], ["Se", 0.173, 0.0144, 0.999], ["Se", 0.1735, 0.0142, 0.1423], ["Mo", 0.6728, 0.6806, 0.0699], ["Se", 0.338, 0.3465, 0.9979], ["Se", 0.34, 0.3482, 0.1423], ["Mo", 0.8399, 0.0138, 0.0722], ["Se", 0.507, 0.6822, 0.9982], ["Se", 0.5068, 0.6805, 0.1425], ["Mo", 0.6734, 0.1819, 0.071], ["Se", 0.3408, 0.8479, 0.9986], ["Se", 0.3396, 0.8476, 0.1428], ["Mo", 0.8393, 0.5149, 0.0694], ["Se", 0.5068, 0.1804, 0.9985], ["Se", 0.5061, 0.1824, 0.1423], ["Mo", 0.0057, 0.8471, 0.0709], ["Se", 0.6719, 0.5135, 0.9976], ["Se", 0.672, 0.5135, 0.1405], ["Mo", 0.0062, 0.3482, 0.0702], ["Se", 0.6748, 0.0148, 1.0], ["Se", 0.6725, 0.0149, 0.1432], ["O", 0.0917, 0.7369, 0.6537], ["O", 0.3212, 0.6043, 0.8684], ["O", 0.809, 0.6047, 0.8561], ["O", 0.0087, 0.0733, 0.386], ["O", 0.7775, 0.0192, 0.5137], ["O", 0.3831, 0.0541, 0.4929], ["O", 0.8246, 0.7188, 0.7199], ["Lu", 0.8932, 0.7941, 0.5576], ["Ti", 0.6518, 0.4474, 0.8196], ["O", 0.2244, 0.377, 0.7959], ["O", 0.22, 0.3745, 0.4073], ["O", 0.1107, 0.8453, 0.545], ["O", 0.0214, 0.0199, 0.7515], ["O", 0.7358, 0.1449, 0.3697], ["Ti", 0.3719, 0.5051, 0.461], ["O", 0.0587, 0.2807, 0.6937], ["Ti", 0.6176, 0.0616, 0.6885], ["Ti", 0.1992, 0.9269, 0.615], ["O", 0.1809, 0.2691, 0.3072], ["O", 0.2666, 0.1701, 0.445], ["O", 0.5457, 0.3487, 0.5939], ["Ti", 0.1519, 0.4842, 0.8444], ["O", 0.999, 0.2259, 0.475], ["O", 0.4079, 0.5671, 0.545], ["Ti", 0.2071, 0.0281, 0.5004], ["O", 0.4896, 0.8154, 0.5536], ["O", 0.3045, 0.3764, 0.63], ["O", 0.7006, 0.7534, 0.5316], ["O", 0.5842, 0.5778, 0.6397], ["Ti", 0.8314, 0.4828, 0.4607], ["Ti", 0.1792, 0.1911, 0.3735], ["Ti", 0.0799, 0.2071, 0.7602], ["O", 0.5634, 0.8833, 0.684], ["Ti", 0.9576, 0.554, 0.6045], ["Ti", 0.7299, 0.8278, 0.3471], ["Ti", 0.9477, 0.38, 0.2901], ["O", 0.5134, 0.1436, 0.6711], ["O", 0.5354, 0.0824, 0.2807], ["O", 0.828, 0.2145, 0.2614], ["Ti", 0.4647, 0.301, 0.4467], ["O", 0.676, 0.1359, 0.7616], ["Ti", 0.1072, 0.7127, 0.4877], ["Ti", 0.4583, 0.9652, 0.5318], ["O", 0.9037, 0.6297, 0.5093], ["O", 0.0696, 0.3398, 0.8917], ["O", 0.2406, 0.0841, 0.5759], ["Ti", 0.9177, 0.0406, 0.4582], ["Ti", 0.3668, 0.1271, 0.7194], ["O", 0.0507, 0.7323, 0.7669], ["Ti", 0.6537, 0.2901, 0.6137], ["O", 0.7598, 0.8859, 0.4245], ["O", 0.11, 0.612, 0.5583], ["O", 0.2925, 0.6118, 0.6329], ["O", 0.0208, 0.3803, 0.3628], ["O", 0.8418, 0.6232, 0.6167], ["O", 0.5372, 0.9442, 0.457], ["Ti", 0.0561, 0.3944, 0.4403], ["Ti", 0.6872, 0.0705, 0.3018], ["O", 0.9945, 0.904, 0.6377], ["O", 0.0253, 0.4915, 0.6666], ["O", 0.697, 0.5487, 0.2765], ["O", 0.0672, 0.5123, 0.7743], ["O", 0.3489, 0.9178, 0.5997], ["O", 0.0126, 0.0304, 0.25], ["O", 0.4265, 0.3919, 0.5047], ["Ti", 0.7156, 0.565, 0.6792], ["O", 0.6428, 0.3565, 0.4707], ["Lu", 0.858, 0.2184, 0.5494], ["O", 0.8887, 0.4963, 0.2825], ["O", 0.4619, 0.4182, 0.3952], ["Ti", 0.6301, 0.8369, 0.4959], ["O", 0.7692, 0.9574, 0.2833], ["Ti", 0.4394, 0.1482, 0.3171], ["O", 0.0639, 0.7464, 0.3224], ["Ti", 0.9994, 0.8706, 0.7126], ["O", 0.3051, 0.6252, 0.361], ["O", 0.5002, 0.4642, 0.8409], ["O", 0.3902, 0.5011, 0.283], ["O", 0.5983, 0.282, 0.8516], ["Ti", 0.4073, 0.4345, 0.7732], ["O", 0.7448, 0.4047, 0.6753], ["O", 0.4846, 0.6894, 0.4462], ["Ti", 0.3081, 0.6586, 0.5471], ["O", 0.5016, 0.1915, 0.3907], ["O", 0.0602, 0.5742, 0.8766], ["O", 0.2445, 0.0647, 0.3345], ["Ti", 0.1292, 0.6628, 0.7148], ["O", 0.1317, 0.8643, 0.439], ["Ti", 0.8765, 0.6363, 0.3228], ["O", 0.3411, 0.8882, 0.3654], ["Ti", 0.1599, 0.4088, 0.638], ["O", 0.7676, 0.178, 0.6509], ["O", 0.8541, 0.325, 0.4655], ["O", 0.5695, 0.8727, 0.3422], ["O", 0.5926, 0.4532, 0.746], ["Lu", 0.6416, 0.162, 0.4434], ["Ti", 0.5213, 0.4865, 0.3159], ["Ti", 0.4207, 0.7103, 0.6915], ["O", 0.6174, 0.1308, 0.5508], ["O", 0.3072, 0.7461, 0.7318], ["O", 0.0071, 0.9816, 0.5015], ["Ti", 0.9643, 0.5888, 0.82], ["O", 0.2149, 0.9816, 0.6972], ["O", 0.2911, 0.7746, 0.4915], ["O", 0.437, 0.5913, 0.7372], ["O", 0.8166, 0.5521, 0.3919], ["Ti", 0.4292, 0.7944, 0.3895], ["O", 0.5344, 0.9942, 0.8762], ["O", 0.6069, 0.6553, 0.3481], ["O", 0.8162, 0.4395, 0.7899], ["O", 0.4807, 0.3074, 0.2896], ["Ti", 0.5606, 0.1201, 0.823], ["Ti", 0.1862, 0.8873, 0.3629], ["Lu", 0.8846, 0.3278, 0.7298], ["O", 0.3265, 0.2548, 0.7403], ["O", 0.0324, 0.5578, 0.4434], ["O", 0.9478, 0.2169, 0.7924], ["O", 0.2202, 0.5152, 0.4854], ["Ti", 0.455, 0.4538, 0.5882], ["O", 0.8631, 0.7935, 0.3243], ["O", 0.1206, 0.4591, 0.2627], ["O", 0.4061, 0.0658, 0.7848], ["Ti", 0.2289, 0.4592, 0.3211], ["O", 0.0609, 0.3413, 0.579], ["O", 0.8266, 0.3896, 0.5727], ["H", 0.8618, 0.9986, 0.2666], ["H", 0.6951, 0.4729, 0.2571], ["H", 0.0077, 0.9625, 0.2766], ["H", 0.0783, 0.118, 0.2663], ["H", 0.9987, 0.2635, 0.8706], ["H", 0.8065, 0.6614, 0.8865], ["H", 0.4769, 0.8976, 0.8747], ["H", 0.3888, 0.5785, 0.8741]]}, "structure_after_r2scan": {"lattice_angstrom": [[11.46, 0.0, 0.0], [-5.73, 9.924, 0.0], [0.0, 0.0, 23.006]], "sites_fractional": [["Mo", 0.2328, 0.6977, 0.0719], ["Se", 0.8994, 0.3631, 0.9998], ["Se", 0.901, 0.3664, 0.1439], ["Mo", 0.3998, 0.0308, 0.0726], ["Se", 0.0668, 0.6994, 0.9997], ["Se", 0.066, 0.6962, 0.1448], ["Mo", 0.2329, 0.1972, 0.0733], ["Se", 0.9005, 0.8651, 0.0001], ["Se", 0.8963, 0.8596, 0.1444], ["Mo", 0.4003, 0.5308, 0.0714], ["Se", 0.0655, 0.1947, 0.0019], ["Se", 0.0663, 0.1995, 0.145], ["Mo", 0.5658, 0.8635, 0.072], ["Se", 0.2327, 0.5309, 0.0001], ["Se", 0.2356, 0.5321, 0.1437], ["Mo", 0.5647, 0.3625, 0.0712], ["Se", 0.2325, 0.0307, 0.0009], ["Se", 0.233, 0.0302, 0.1455], ["Mo", 0.7319, 0.697, 0.071], ["Se", 0.3972, 0.3619, 0.9995], ["Se", 0.4007, 0.3653, 0.1445], ["Mo", 0.8989, 0.0295, 0.0737], ["Se", 0.5657, 0.6978, 0.999], ["Se", 0.5664, 0.6968, 0.1442], ["Mo", 0.7327, 0.1978, 0.0726], ["Se", 0.3991, 0.864, 0.9999], ["Se", 0.3992, 0.8633, 0.1447], ["Mo", 0.901, 0.5315, 0.0711], ["Se", 0.5658, 0.196, 0.9998], ["Se", 0.5661, 0.1985, 0.1447], ["Mo", 0.0658, 0.8635, 0.0729], ["Se", 0.7324, 0.5298, 0.9991], ["Se", 0.733, 0.5299, 0.142], ["Mo", 0.067, 0.3647, 0.0721], ["Se", 0.7343, 0.0314, 0.0007], ["Se", 0.7308, 0.03, 0.1447], ["O", 0.0715, 0.7315, 0.6533], ["O", 0.3025, 0.5989, 0.8546], ["O", 0.7958, 0.6022, 0.8541], ["O", 0.9938, 0.07, 0.3857], ["O", 0.7599, 0.0142, 0.514], ["O", 0.3635, 0.0477, 0.4927], ["O", 0.8104, 0.712, 0.7173], ["Lu", 0.8749, 0.7908, 0.556], ["Ti", 0.6373, 0.4458, 0.8175], ["O", 0.2051, 0.3597, 0.7903], ["O", 0.2, 0.3701, 0.4068], ["O", 0.0928, 0.8412, 0.5442], ["O", 0.0015, 0.014, 0.7495], ["O", 0.7224, 0.1285, 0.3741], ["Ti", 0.3519, 0.5, 0.4603], ["O", 0.0344, 0.2731, 0.6922], ["Ti", 0.606, 0.0576, 0.6866], ["Ti", 0.1802, 0.9215, 0.6145], ["O", 0.1645, 0.2669, 0.3074], ["O", 0.25, 0.1677, 0.4458], ["O", 0.5299, 0.3469, 0.5938], ["Ti", 0.1317, 0.4692, 0.8407], ["O", 0.9803, 0.2221, 0.4736], ["O", 0.3835, 0.5594, 0.5455], ["Ti", 0.1893, 0.0239, 0.5002], ["O", 0.4701, 0.8095, 0.5533], ["O", 0.289, 0.3724, 0.6318], ["O", 0.6787, 0.745, 0.5324], ["O", 0.5671, 0.5774, 0.6381], ["Ti", 0.8138, 0.4796, 0.4586], ["Ti", 0.1647, 0.1885, 0.3735], ["Ti", 0.0525, 0.1995, 0.7597], ["O", 0.5502, 0.8794, 0.6821], ["Ti", 0.9412, 0.5501, 0.6051], ["Ti", 0.7107, 0.8192, 0.3481], ["Ti", 0.9343, 0.3809, 0.2855], ["O", 0.4996, 0.1369, 0.6685], ["O", 0.5214, 0.0772, 0.2843], ["O", 0.8104, 0.2104, 0.2649], ["Ti", 0.448, 0.2981, 0.4466], ["O", 0.666, 0.1359, 0.7585], ["Ti", 0.0869, 0.709, 0.486], ["Ti", 0.4413, 0.9609, 0.5314], ["O", 0.8854, 0.6313, 0.5043], ["O", 0.0763, 0.3373, 0.8939], ["O", 0.2223, 0.0796, 0.5758], ["Ti", 0.8998, 0.037, 0.4571], ["Ti", 0.356, 0.1156, 0.7194], ["O", 0.0379, 0.7282, 0.767], ["Ti", 0.6381, 0.2868, 0.6115], ["O", 0.7423, 0.8796, 0.4252], ["O", 0.0901, 0.6091, 0.557], ["O", 0.2734, 0.6078, 0.6327], ["O", 0.0036, 0.3799, 0.3596], ["O", 0.8238, 0.6182, 0.6132], ["O", 0.5185, 0.9393, 0.4576], ["Ti", 0.0375, 0.3913, 0.4374], ["Ti", 0.6733, 0.0648, 0.3045], ["O", 0.9776, 0.899, 0.6365], ["O", 0.0091, 0.4881, 0.6653], ["O", 0.6792, 0.5496, 0.2753], ["O", 0.0553, 0.508, 0.7713], ["O", 0.329, 0.9105, 0.5987], ["O", 0.9956, 0.0241, 0.2511], ["O", 0.4106, 0.3914, 0.5041], ["Ti", 0.6986, 0.5603, 0.6766], ["O", 0.6258, 0.354, 0.4706], ["Lu", 0.8431, 0.2159, 0.5481], ["O", 0.8724, 0.4953, 0.2792], ["O", 0.4386, 0.4096, 0.3944], ["Ti", 0.613, 0.8323, 0.4963], ["O", 0.7521, 0.9505, 0.2849], ["Ti", 0.4241, 0.1441, 0.3174], ["O", 0.0469, 0.7413, 0.3225], ["Ti", 0.9837, 0.8659, 0.7115], ["O", 0.2869, 0.6187, 0.3623], ["O", 0.4836, 0.4567, 0.8384], ["O", 0.3747, 0.499, 0.2826], ["O", 0.5834, 0.2785, 0.8468], ["Ti", 0.392, 0.428, 0.7711], ["O", 0.7312, 0.4016, 0.6731], ["O", 0.4659, 0.6839, 0.4474], ["Ti", 0.2878, 0.6538, 0.5463], ["O", 0.4841, 0.1868, 0.3917], ["O", 0.0331, 0.549, 0.875], ["O", 0.2297, 0.0621, 0.3348], ["Ti", 0.1152, 0.66, 0.7148], ["O", 0.1136, 0.8613, 0.4382], ["Ti", 0.8591, 0.6312, 0.3207], ["O", 0.3223, 0.8832, 0.3657], ["Ti", 0.1431, 0.4028, 0.6383], ["O", 0.7535, 0.1747, 0.6476], ["O", 0.8373, 0.3223, 0.464], ["O", 0.5488, 0.8623, 0.343], ["O", 0.5825, 0.4564, 0.7439], ["Lu", 0.6237, 0.157, 0.4432], ["Ti", 0.5045, 0.4822, 0.3152], ["Ti", 0.4047, 0.7065, 0.6898], ["O", 0.6007, 0.1281, 0.5491], ["O", 0.2938, 0.746, 0.73], ["O", 0.9889, 0.9781, 0.5008], ["Ti", 0.9473, 0.5817, 0.8197], ["O", 0.1981, 0.9752, 0.6969], ["O", 0.2715, 0.7678, 0.4897], ["O", 0.4172, 0.5835, 0.734], ["O", 0.7958, 0.5409, 0.3887], ["Ti", 0.4088, 0.7874, 0.39], ["O", 0.5553, 0.0061, 0.8752], ["O", 0.5884, 0.6463, 0.3517], ["O", 0.8025, 0.4378, 0.7862], ["O", 0.4671, 0.3042, 0.2906], ["Ti", 0.5526, 0.1166, 0.8214], ["Ti", 0.1683, 0.8836, 0.3621], ["Lu", 0.867, 0.326, 0.7275], ["O", 0.3319, 0.2519, 0.7388], ["O", 0.0151, 0.555, 0.4415], ["O", 0.9294, 0.2216, 0.7927], ["O", 0.1993, 0.5098, 0.4846], ["Ti", 0.4378, 0.4517, 0.5881], ["O", 0.8462, 0.7892, 0.3258], ["O", 0.1087, 0.4588, 0.2599], ["O", 0.3952, 0.0505, 0.7838], ["Ti", 0.2117, 0.455, 0.3191], ["O", 0.0464, 0.3386, 0.5784], ["O", 0.8106, 0.3865, 0.5706], ["H", 0.8447, 0.9904, 0.2678], ["H", 0.6768, 0.4775, 0.2524], ["H", 0.9909, 0.9572, 0.2783], ["H", 0.0601, 0.1127, 0.2669], ["H", 0.9895, 0.2566, 0.8924], ["H", 0.7922, 0.6357, 0.8923], ["H", 0.4919, 0.9315, 0.8991], ["H", 0.3628, 0.5906, 0.8815]]}, "definitions": "The barrier for holes is the channel's valence edge less the insulator's, and that for electrons is the insulator's conduction edge less the channel's. By our own rule, the glass's valence edge passes over one filled level for every 20 anions, which in oxides usually puts it 0.2 to 0.7 eV under the highest, and with nitrogen can put it further. Its conduction edge passes over up to as many empty levels that are spread over fewer than ten atoms.", "run_times": ["r²SCAN and HSE06 on the channel in our DFT code, 2 runs (3 to 12 atoms): 10 to 58 s each on 16 vCPUs (AMD EPYC).", "melt, quench and vibrations of the glass with PET-MAD, 6 runs (106 atoms): 2,123 to 3,692 s each on 4 vCPUs (AMD EPYC).", "r²SCAN relaxation of the glass in our DFT code, 6 runs (106 atoms): 221 to 497 s each on 16 vCPUs (AMD EPYC).", "levels of the glass in our DFT code, once with HSE06 and twice with dielectric-dependent PBE0, 6 runs (106 atoms): 310 to 651 s each on 16 vCPUs (AMD EPYC, Intel Xeon).", "melt and quench of the film with PET-MAD, 16 runs (133 atoms): 1,618 to 2,297 s each on 4 vCPUs (AMD EPYC).", "relaxation of the sheet on the film with PET-MAD and D3, 16 runs (169 atoms): 446 to 857 s each on 4 vCPUs (AMD EPYC).", "r²SCAN+rVV10 relaxation of the stack in our DFT code, 15 runs (169 atoms): 89 to 250 s each on 16 vCPUs (AMD EPYC).", "r²SCAN+rVV10 relaxation of the stack in our DFT code, with no result as it stopped with an error, 2 runs: 233 to 266 s each on 16 vCPUs (AMD EPYC, Intel Xeon)."]}